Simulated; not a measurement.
{"formula": "HfNi6Sn", "space_group": "P4/mmm", "property": "band gap", "method": {"name": "HSE06, without phonons or spin–orbit coupling", "program": "dft", "known_error": "In our tests HSE06 closed several narrow gaps, of up to 0.3 eV, and an optical one of 0.75 eV. A zero can also be false where the real crystal has a lower symmetry."}, "structure": {"cell": {"a": 3.698, "c": 7.349}, "sites": [["Hf", "1a", 0, 0, 0], ["Ni", "1c", 0.5, 0.5, 0], ["Ni", "1d", 0.5, 0.5, 0.5], ["Ni", "4i", 0, 0.5, 0.2498], ["Sn", "1b", 0, 0, 0.5]], "relaxed_in": "r²SCAN", "starting_structure": "a guess, made by putting other elements into another crystal's structure, and relaxing or resizing it with learned potentials"}, "values": {"band_gap_eV": 0.0, "band_gap_with_spin_orbit_eV": null}, "ground_state": {"method": "r²SCAN", "program": "dft", "energy_above_hull_meV_per_atom": 8, "band_gap_eV": 0.0, "band_gap_with_spin_orbit_eV": 0.0, "magnetic_order": "none"}, "notes_on_the_results": {"notes": ["HSE06 with spin–orbit coupling wasn't run, since so plain a metal would have no gap with it either."]}, "run_times": {"this_property": ["HSE06 single point with band energies (8 atoms, 144 k-points, bands at 4 k-points): 16 s on 16 vCPUs (AMD EPYC)."]}}